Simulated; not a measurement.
{"formula": "Mg3Pt12Zn", "space_group": "P4/mmm", "property": "optical response and colour of a metal", "method": {"name": "r²SCAN", "program": "dft", "known_error": "In our tests on 21 metals, its reflectance near 633 nm missed the measured one by 4 percentage points in the median, but by 19 to 28 in copper, TiN and AuAl₂, and in an earlier test by 38 in VN."}, "notes": ["The spectrum is that of independent particles, without local fields or spin–orbit coupling. The free electrons' damping isn't calculated, but taken as 0.1 eV. The transitions between bands are smeared by 0.1 eV, and their lifetimes, which would smooth peaks and dips, are left out.", "A reflectance is a flat surface's at normal incidence, and the colour is that of its mirror reflection in daylight. They and ε are means over polarisations. The film is free-standing and has that mean ε, and the sunlight is AM1.5G. The sphere is far smaller than the wavelength, and a value for a range is a mean over photon energy. The dip is the lowest clear local minimum from 390 to 750 nm, and its place is only rough.", "The lowest plasmon is taken as the first energy at which ε₁ rises through zero with an ε₂ under 2, or under 5 if that zero is sharp. The strongest peak of energy loss can lie far higher. Over 8 eV ε₁ often grazes zero, so the plasmon can be many eV wide, and another zero could have counted. Its energy hasn't been tested against measurement."], "structure": {"cell": {"a": 3.922, "c": 15.67}, "sites": [["Mg", "1a", 0, 0, 0], ["Mg", "2g", 0, 0, 0.2518], ["Pt", "1c", 0.5, 0.5, 0], ["Pt", "1d", 0.5, 0.5, 0.5], ["Pt", "2h", 0.5, 0.5, 0.251], ["Pt", "4i", 0, 0.5, 0.1256], ["Pt", "4i", 0, 0.5, 0.3772], ["Zn", "1b", 0, 0, 0.5]], "relaxed_in": "r²SCAN", "starting_structure": "a calculated one from the Alexandria database"}, "values": {"unscreened_plasma_energy_of_free_electrons_eV": 5.84, "least_unscreened_plasma_energy_over_polarisations_eV": 5.49, "polarisation_of_plasmon_and_onset": "none, as they are those of the mean ε", "lowest_plasmon_eV": 20.2, "interband_onset_eV": null, "reflectance_percent": {"450 nm": 66, "550 nm": 67, "633 nm": 63, "650 nm": 64}, "permittivity_at_633_nm": {"ε1": -7.5, "ε2": 24}, "dip_in_reflectance": {"wavelength_nm": 610, "reflectance_percent": 62}, "interband_ε2": {"0.5 eV": 42, "0.75 eV": 33, "1 eV": 38, "1.25 eV": 37, "1.5 eV": 31, "2 eV": 24, "3 eV": 12, "5 eV": 5.1}, "plasmonic_quality_−ε1/ε2_at_633_nm": 0.31, "colour_CIELAB": {"L*": 85, "a*": -4, "b*": 0, "C*": 4}, "sunlight_absorbed_by_an_opaque_piece_percent": 30, "daylight_through_a_10_nm_film_percent": 16, "width_of_hyperbolic_range_eV": 0.0, "absorption_of_a_small_sphere_in_water_um2_per_um3": {"400 to 700 nm": 14, "700 to 1350 nm": 3.8}, "mean_interband_ε2_from_800_to_2500_nm": 35}, "ground_state": {"method": "r²SCAN", "program": "dft", "energy_above_hull_meV_per_atom": 0, "magnetic_order": "none"}, "notes_on_the_results": {"notes": ["The free electrons' plasma energy is 5.84 eV (6.0 across c and 5.5 along c). The mean ε₁ first rises through zero at 7.01 eV, but with an ε₂ of 4.0 that is too damped to count as a plasmon. With such a loss a zero counts only if its width is under a fifth of its energy, and this one's width is 6.00 eV. The lowest zero that is sharp, or has little loss, is the plasmon at 20.20 eV.", "Up to 8 eV, the mean ε₂ of the transitions between bands has a local peak of 41 at 1.1 eV. It is already over 1 at 0.3 eV, the lowest energy that is looked at, so no onset is given. A clear window, in which it stays under 1 just above the plasmon, is looked for only where the plasmon lies under 5 eV.", "Between 0.5 and 5 eV, a small sphere of it in water absorbs with its most prominent peak at 4.76 eV, where its cross-section for each volume is 100 μm² per μm³ and ε is −2.2 + 4.7i. The sphere's plasmon needs ε₁ near −3.5 and a small ε₂.", "From 6.98 eV to 7.08 eV, ε₁ is negative for one polarisation and positive for another. But to count as hyperbolic it has to be larger in size than ε₂ in both, and no such range is 0.05 eV wide. Within that stretch it comes nearest at 7.03 eV, where ε is 0.08 + 4.0i across c and −0.08 + 4.1i along c."]}, "run_times": {"this_property": ["r²SCAN single point with independent-particle optics (16 atoms, 256 k-points, 128-point k-mesh for the optics, 267 bands, k·p interpolation between the k-points): 6.2 min on 4 vCPUs (Intel Xeon)."]}}